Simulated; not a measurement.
{"formula": "HfPdSn", "space_group": "F-43m", "property": "relaxed structure and ground state", "method": {"name": "r²SCANh", "program": "dft", "in_general": "The crystal is relaxed with density functional theory in a plane-wave PAW code, using r²SCANh, a hybrid of r²SCAN with a tenth of exact exchange, with spin. DFT starts from a learned potential's guess (PET-MAD or PET-OMat) where that lies near the starting structure, and from the starting structure too where the guess goes far. A few collinear magnetic orders are tried wherever a moment survives, and the relaxation keeps the starting symmetry unless such an order lowers it. All this is at 0 K, for perfectly ordered crystals, without zero-point energy, spin–orbit coupling, a Hubbard U or long-range dispersion forces. Here r²SCAN relaxes each crystal first and searches its magnetic orders. r²SCANh then relaxes it again on a coarser k-mesh, and its energy is corrected to the usual mesh by the change that r²SCAN shows between the two. That leaves an error of about 2 meV per atom in an insulator, and up to 20 in a metal. Where both functionals give a crystal no moments and a gap of over 0.15 eV, and r²SCAN shows that the coarser mesh displaces its structure, that is corrected in the same way."}, "values": {"volume_Å3_per_atom": 20.95, "density_g_per_cm3": 10.66, "formation_energy_eV_per_atom": -0.843, "band_gap_eV": 0.8, "least_direct_gap_eV": 1.98, "magnetic_order": "none"}, "structure": {"cell": {"a": 6.312}, "sites": [["Hf", "4a", 0, 0, 0], ["Pd", "4c", 0.25, 0.25, 0.25], ["Sn", "4b", 0.5, 0.5, 0.5]], "relaxed_in": "r²SCANh", "starting_structure": "a measured one from the Crystallography Open Database", "before_relaxation": {"space_group": "F-43m", "cell": {"a": 6.299}, "sites": [["Hf", "4a", 0, 0, 0], ["Pd", "4c", 0.25, 0.25, 0.25], ["Sn", "4b", 0.5, 0.5, 0.5]]}}, "measured": ["Measured at an unlisted temperature: a = 6.299 Å (Marazza et al., Journal of the Less-Common Metals 39, 341, 1975; COD 1527754). The relaxed volume is 0.6% larger."], "notes_on_the_results": {"notes": ["Relaxed HfPdSn: space group F-43m, 3 atoms in the primitive cell, 20.95 Å³ per atom, 10.66 g/cm³", "Neighbours: Hf has 4 Pd at 2.73 Å and 6 Sn at 3.16 Å. Pd has 4 Hf at 2.73 Å and 4 Sn at 2.73 Å. Sn has 4 Pd at 2.73 Å and 6 Hf at 3.16 Å.", "Formation energy: −0.843 eV per atom, from hcp Hf (space group P6_3/mmc), fcc Pd (space group Fm-3m, ferromagnetic in the lowest state that our search found in r²SCANh, unlike the real metal) and grey Sn (space group Fd-3m).", "Magnetism: no moments. No lower state with moments came from a search in r²SCAN, or from a start with high spins in r²SCANh.", "r²SCAN had relaxed the crystal to 21.07 Å³ per atom.", "Band gap (r²SCANh): 0.80 eV, indirect, from Γ to X. The least direct gap is 1.98 eV, at X. On this structure r²SCAN's gap is 0.48 eV, and its least direct gap is 1.56 eV."]}, "run_times": {"this_calculation": ["r²SCAN single point, 5 runs (3 atoms): from 3 s (5×5×5 k-mesh, spin-polarised) to 4 s (864 k-points) on 4 vCPUs (AMD EPYC), summing to 16 s.", "r²SCAN relaxation (3 atoms, 7×7×7 k-mesh, 4 steps): 4 s on 4 vCPUs (AMD EPYC).", "r²SCANh single point, 3 runs (3 atoms): from 5 s (6×6×6 k-mesh) to 11 s (5×5×5 k-mesh, spin-polarised) on 16 vCPUs (AMD EPYC), summing to 24 s.", "r²SCANh single point (3 atoms, 5×5×5 k-mesh, spin-polarised): 15 s on 16 vCPUs (AMD EPYC).", "r²SCANh relaxation (3 atoms, 5×5×5 k-mesh, 4 steps): 15 s on 16 vCPUs (AMD EPYC).", "r²SCAN single point with band energies, 2 runs (3 atoms, 7×7×7 k-mesh): 2 s (bands at 5 k-points) and 3 s (bands at 72 k-points) on 4 vCPUs (AMD EPYC).", "Together these used 16 vCPU-minutes."]}}